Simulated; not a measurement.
{"property": "formation energy and charge levels of a defect in a 2D semiconductor or insulator", "host": "monolayer GaSe (GaSe type)", "formula": "GaSe", "defect": "the atoms of N₂ on a site of Se", "symbol": "N₂_Se", "series": ["Groups on a site of Se, in monolayer GaSe, with what is put in changing", "Monolayers with N₂ on the site of an anion, with the host changing"], "method": "Plane-wave PAW DFT in our DFT code, on a free-standing monolayer that repeats only in its plane, with no symmetry and no vibrations. r²SCAN+rVV10 made 99 rough relaxations in a cell of 48 sites at one k-point, from different sites, remade bonds, random moves and net spins, and from the lowest neutral shapes among 120 relaxations in a learned potential. The search had no starts from the learned potential PET-MAD. In 3,051 other cases its starts gave a neutral form over 0.1 eV (4% of a typical gap) below the other first starts' in 1.0%, and such a form of another defect in 2.4%. That test covered only neutral states. r²SCAN+rVV10 relaxed the lowest few at each charge in the main cell of 144 sites at Γ, and HSE06, which has no dispersion here, relaxed the lowest few of those, and each charge's shape at the next. r²SCAN+rVV10 also tried HSE06's lowest. rev-vdW-DF2 relaxed only r²SCAN+rVV10's lowest, or failing that HSE06's. Each of these three functionals has its own lattice, which is held. Forces were brought under 0.025 eV/Å. The charges from −2 to +2 were tried. The screened hybrid is a single point on HSE06's structure. It is r²SCAN with a share of exact exchange that follows the sheet's calculated screening, from 13% at short range to 100% at long range. Spin–orbit coupling is only in the values that name it, which are single points with any moment along the normal. Each listed charge's lowest state in the main cell was tested by our DFT code's search for lower electronic states. A charged cell is corrected to a lone defect by our own form of the dielectric-slab correction (after Komsa and others, Phys. Rev. X 4, 031044), with r²SCAN+rVV10's static polarisabilities and the far atoms' potentials.", "lab_check_and_known_error": "This kind missed its lab check for levels, sites and ionisation energies, and passed it for the type of doping. The levels were measured by tunnelling in Mo and W dichalcogenides on substrates, while these sheets are free, and are themselves uncertain by 0.1 to 0.35 eV. With spin–orbit shifts added, HSE06's one-electron levels missed 21 measured depths by 0.30 eV on average (14% of the gap, against a mark of 10%), mostly by being shallower, and ordered 87% of clearly different pairs rightly. Its charge transition levels missed 12 by 0.29 eV (15%), the screened hybrid's by 0.27 (14%), and both ordered only 55% rightly. HSE06 had the measured type of doping in 24 of 26 cases, and the site, shape or spin in 10 of 14, some of them measured on thicker crystals, and two hosts' ionisation energies missed by 3% on average. Before doubtful measurements were set aside those were 25 of 29, 10 of 15 and, for three hosts, 6%. No formation energy was checked against a measurement. In r²SCAN+rVV10, and mostly in Mo and W dichalcogenides, a cell about twice as large moved formation energies and levels by 0.02 eV on average (under 1% of the mean energy or gap), though a shallow carrier's can move by 0.2. In that functional VASP repeated 49 formation energies to 0.02 eV on average (0.7% of their mean size), and 99 levels to under 0.01 eV (0.3% of the gap). In 59 cases from across this kind, a search with three times the starts found an HSE06 state that was over 0.1 eV lower (4% of a typical gap) at 10 of 195 charges, by up to 0.85 eV, though at none in a Mo or W dichalcogenide.", "definitions": "A defect counts as named while its guests stay near their sites and no other atom leaves its own by most of a bond. Other defects of the same atoms, such as swaps, weren't searched in full. Charge transition levels are thermodynamic, between the lowest shapes and spins found at each charge, and include the weakly screened energy of charging a sheet in vacuum. Of the band gaps, only the screened hybrid's and G₀W₀'s have that energy too, so a level just beyond another method's edge (a negative depth) can be inside a free sheet's gap. The screened hybrid's depths can be a few tenths of an eV too large, as its gap is mostly wider than G₀W₀'s and lacks spin–orbit coupling. A substrate or a dielectric would narrow the gap, and make donors and acceptors shallower. A carrier spreads over the cell if its mean weight on the outer half of the atoms is over 60% of that on all. A charge that is only such a carrier isn't counted, and a method that doesn't hold a charge has no value for its levels. A defect that is positive at mid-gap acts as a donor, and one that is negative as an acceptor, while a neutral one may still be a deep trap. There two charges are given where a level lies within 0.1 eV, and a neutral defect's spread carrier counts as given up. The screening length is 2π times the in-plane polarisability. One-electron levels are Kohn–Sham eigenvalues above that method's valence band, aligned by the far atoms with no charge correction. They're among the ten bands on either side of the last filled one, less those that spread over the cell. Without spin or spin–orbit coupling each holds two electrons. HSE06's solid reservoirs have r²SCAN+rVV10's cells, which are scaled to its own minimum unless they hold layers, chains or molecules. In a limit that is rich in one of the host's elements, the monolayer sets the other's, and no further compound is considered. A method in which the monolayer is unstable against its elements has no such limits. Heights count from the bent sheet, and nearest atoms are in Å from the defect's middle, with z along the normal. Moments are Hirshfeld's. A small v is a vacancy.", "notes": ["In HSE06 and r²SCAN+rVV10 neutral N₂_Se is metastable, since the same atoms are lower as another defect, which is described at the end. No barrier between them was calculated, and no other neutral value is of that form.", "N₂_Se(-1) is counted, in r²SCAN+rVV10 and the runs that start from it, with another shape. There: One N lies 0.19 Å from the sheet's middle plane, in a hollow, with 3 Ga at 1.85 (×2) and 1.99 Å. One N lies 0.56 Å inwards from a site of Se, with 3 Ga at 1.92 Å. Around a taken site of Se, Ga–Ga has closed from 3.75 to 3.13 Å and Ga–Ga has closed from 3.75 to 3.17 Å. Of the host's atoms, these have drawn apart: Ga–Ga from 2.43 to 3.36 Å and Ga–Se from 2.46 to 3.25 Å.", "In HSE06 the level to the charge +2 lies well inside the valence band, and isn't listed."], "host_values": {"lattice_constants_Å": {"HSE06": [3.776], "r²SCAN+rVV10": [3.751], "rev-vdW-DF2": [3.793]}, "bonds_in_HSE06_Å": {"Ga–Ga": [2.46], "Ga–Se": [2.47]}, "band_gap_eV": {"HSE06": 2.85, "screened hybrid": 3.74, "r²SCAN+rVV10": 2.59, "rev-vdW-DF2": 1.86, "r²SCAN+rVV10 with spin–orbit coupling": 2.57, "G₀W₀ from r²SCAN, on HSE06's structure": 3.68}, "valence_band_from_the_vacuum_eV": {"HSE06": -6.31, "screened hybrid": -6.79, "r²SCAN+rVV10": -6.08, "rev-vdW-DF2": -6.02, "r²SCAN+rVV10 with spin–orbit coupling": -6.06}, "static_screening_length_in_r²SCAN+rVV10_Å": 37.5, "carriers_trapped_by_the_perfect_sheet": {"about": "In the same cells and methods, the sheet with no defect was searched for a pair of holes or of electrons that traps itself, from joined atoms and broken bonds, and in HSE06 for a single carrier, from a few distortions. A positive depth means that they are lower trapped than in the band, and a negative one that the state is metastable. No barrier to trapping was calculated, and none of this was checked against a measurement.", "states": [{"carriers": "two electrons", "structure_in_HSE06": "One Ga lies 0.44 Å inwards and 0.91 Å sideways from a site of Ga, with 2 Ga at 2.42 and 2.65 Å and 2 Se at 2.49 Å. From it, that site's other neighbours are 1 Se at 3.48 Å. One Ga lies 0.45 Å inwards and 0.92 Å sideways from a site of Ga, with 2 Ga at 2.42 and 2.65 Å and 2 Se at 2.48 and 2.50 Å. From it, that site's other neighbours are 1 Se at 3.50 Å. Those two sites are 4.51 Å apart.", "transition": "(0/-2)", "below_the_conduction_band_eV": {"HSE06": -0.55, "screened hybrid": -0.11, "r²SCAN+rVV10": -0.57}}, {"carriers": "a hole", "structure_in_HSE06": "No bond is made or broken. The largest moment is 0.08 μB, on Se.", "transition": "(+1/0)", "above_the_valence_band_eV": {"HSE06": -0.27, "screened hybrid": 0.17}}, {"carriers": "two holes", "structure_in_HSE06": "Of the host's atoms, these have drawn apart: Ga–Ga from 2.46 to 4.26 Å.", "transition": "(+2/0)", "above_the_valence_band_eV": {"HSE06": -0.57, "screened hybrid": -0.21, "r²SCAN+rVV10": -0.91}}]}, "formation_energy_eV_per_formula_unit": {"HSE06": -1.42, "r²SCAN+rVV10": -1.26, "rev-vdW-DF2": -1.06}}, "formation_energy_when_neutral_eV": {"caution": "Some of these results are doubtful; see the notes after them.", "from N₂ gas and solid Se (P3_121)": {"HSE06": 3.68, "r²SCAN+rVV10": 3.27, "rev-vdW-DF2": 2.99}, "on the two limits": "They are lower bounds, since a guest's own compounds with the host's elements may form first, which can raise them by several eV.", "Ga-rich, with N from N₂ gas": {"HSE06": 2.26, "r²SCAN+rVV10": 2.01, "rev-vdW-DF2": 1.93}, "Se-rich, with N from N₂ gas": {"HSE06": 3.68, "r²SCAN+rVV10": 3.27, "rev-vdW-DF2": 2.99}, "notes_on_the_results": {"caution": ["At the charge 0 the same atoms were 0.7 eV lower as another defect, in HSE06, which isn't counted."]}}, "charge_with_the_Fermi_level_at_mid_gap": {"HSE06": "0", "screened hybrid": "0", "r²SCAN+rVV10": "0", "rev-vdW-DF2": "0"}, "charges_stable_within_the_gap": {"HSE06": [1, 0, -2], "screened hybrid": [1, 0, -2]}, "charge_transition_levels": [{"transition": "(+1/0)", "caution": "Some of these results are doubtful; see the notes after them.", "from_the_vacuum_eV": {"HSE06": -5.41, "screened hybrid": -5.47, "r²SCAN+rVV10": -5.46, "rev-vdW-DF2": -5.57, "r²SCAN+rVV10 with spin–orbit coupling": -5.46}, "above_the_valence_band_eV": {"HSE06": 0.9, "screened hybrid": 1.32, "r²SCAN+rVV10": 0.62, "rev-vdW-DF2": 0.45, "r²SCAN+rVV10 with spin–orbit coupling": 0.6}, "below_the_conduction_band_eV": {"HSE06": 1.95, "screened hybrid": 2.42, "r²SCAN+rVV10": 1.97, "rev-vdW-DF2": 1.41, "r²SCAN+rVV10 with spin–orbit coupling": 1.97}, "notes_on_the_results": {"caution": ["At the charge +1 the same atoms were 0.2 eV lower as another defect, in HSE06, which isn't counted. At the charge 0 the same atoms were 0.7 eV lower as another defect, in HSE06, which isn't counted."]}}, {"transition": "(0/-1)", "caution": "Some of these results are doubtful; see the notes after them.", "from_the_vacuum_eV": {"HSE06": -4.05, "screened hybrid": -4.29, "r²SCAN+rVV10": -4.34, "rev-vdW-DF2": -4.18, "r²SCAN+rVV10 with spin–orbit coupling": -4.34}, "above_the_valence_band_eV": {"HSE06": 2.26, "screened hybrid": 2.5, "r²SCAN+rVV10": 1.75, "rev-vdW-DF2": 1.84, "r²SCAN+rVV10 with spin–orbit coupling": 1.72}, "below_the_conduction_band_eV": {"HSE06": 0.59, "screened hybrid": 1.24, "r²SCAN+rVV10": 0.84, "rev-vdW-DF2": 0.03, "r²SCAN+rVV10 with spin–orbit coupling": 0.85}, "notes_on_the_results": {"caution": ["In HSE06 at the charge -1 the group has parted, so this level includes breaking its bond. At the charge -1, r²SCAN+rVV10 has another shape or spin than HSE06, and rev-vdW-DF2 starts from that. At the charge 0 the same atoms were 0.7 eV lower as another defect, in HSE06, which isn't counted. At the charge -1 the same atoms were 0.2 eV lower as another defect, in r²SCAN+rVV10's rough search, which isn't counted. In HSE06 the charge -1 is never the lowest (negative U)."]}}, {"transition": "(-1/-2)", "caution": "Some of these results are doubtful; see the notes after them.", "from_the_vacuum_eV": {"HSE06": -4.36, "screened hybrid": -4.35, "r²SCAN+rVV10": -4.3, "rev-vdW-DF2": -4.35, "r²SCAN+rVV10 with spin–orbit coupling": -4.3}, "above_the_valence_band_eV": {"HSE06": 1.95, "screened hybrid": 2.44, "r²SCAN+rVV10": 1.78, "rev-vdW-DF2": 1.67, "r²SCAN+rVV10 with spin–orbit coupling": 1.76}, "below_the_conduction_band_eV": {"HSE06": 0.9, "screened hybrid": 1.29, "r²SCAN+rVV10": 0.81, "rev-vdW-DF2": 0.19, "r²SCAN+rVV10 with spin–orbit coupling": 0.81}, "notes_on_the_results": {"caution": ["At the charge -1, r²SCAN+rVV10 has another shape or spin than HSE06, and rev-vdW-DF2 starts from that. At the charge -1 the same atoms were 0.2 eV lower as another defect, in r²SCAN+rVV10's rough search, which isn't counted. In HSE06 the charge -1 is never the lowest (negative U)."]}}, {"transition": "(0/-2)", "caution": "Some of these results are doubtful; see the notes after them.", "from_the_vacuum_eV": {"HSE06": -4.21, "screened hybrid": -4.32, "r²SCAN+rVV10": -4.32, "rev-vdW-DF2": -4.26, "r²SCAN+rVV10 with spin–orbit coupling": -4.32}, "above_the_valence_band_eV": {"HSE06": 2.1, "screened hybrid": 2.47, "r²SCAN+rVV10": 1.76, "rev-vdW-DF2": 1.75, "r²SCAN+rVV10 with spin–orbit coupling": 1.74}, "below_the_conduction_band_eV": {"HSE06": 0.74, "screened hybrid": 1.27, "r²SCAN+rVV10": 0.83, "rev-vdW-DF2": 0.11, "r²SCAN+rVV10 with spin–orbit coupling": 0.83}, "notes_on_the_results": {"caution": ["In HSE06 at the charge -2 the group has parted, so this level includes breaking its bond. At the charge 0 the same atoms were 0.7 eV lower as another defect, in HSE06, which isn't counted."]}}], "agreement_of_the_methods": "HSE06, r²SCAN+rVV10 and rev-vdW-DF2 agree on the sign of the formation energy from the elements, and span 0.69 eV, or 19% of the largest. HSE06, screened hybrid, r²SCAN+rVV10 and rev-vdW-DF2 agree on its charge at mid-gap. From the vacuum, the 4 functionals' (+1/0) levels span 0.16 eV, or 6% of HSE06's gap. From the vacuum, the 4 functionals' (0/-1) levels span 0.29 eV, or 10% of HSE06's gap. From the vacuum, the 4 functionals' (-1/-2) levels span 0.06 eV, or 2% of HSE06's gap. From the vacuum, the 4 functionals' (0/-2) levels span 0.11 eV, or 4% of HSE06's gap.", "states": [{"charge": 1, "method": "HSE06", "net_spin_μB": 1, "structure": "One N lies 0.71 Å inwards and 0.49 Å sideways from a site of Se, with 1 N at 1.16 Å and 2 Ga at 2.25 Å. From it, that site's other neighbours are 1 Ga at 3.13 Å. One N lies 0.58 Å inwards and 0.66 Å sideways from a site of Se, with 1 N at 1.16 Å and 1 Ga at 2.04 Å.", "largest_moments_μB": ["N 0.47", "N 0.21", "Ga 0.07", "Ga 0.07"], "Bader_charges_e": ["N -0.39", "N -0.32"], "one_electron_levels_in_the_gap_eV": {"HSE06": ["2.24: up, empty, 61% on N, 26% on Ga, 13% on Se", "2.75: up, empty, 55% on Ga, 43% on Se", "2.01: down, empty, 49% on N, 32% on Ga, 19% on Se", "2.43: down, empty, 56% on N, 29% on Ga, 15% on Se", "2.76: down, empty, 53% on Ga, 46% on Se"], "r²SCAN+rVV10 with spin–orbit coupling": ["0.03: filled", "1.33: empty", "1.39: empty", "1.61: empty", "2.38 (×2): empty"]}, "charge_correction_eV": 0.73, "nearest_atoms": ["N 0.50 -0.28 1.64", "N -0.50 0.28 1.78", "Ga -2.18 1.27 1.15", "Ga 2.23 1.05 1.12", "Ga 0.22 -2.45 1.12", "Se -3.79 -0.01 2.41", "Se -1.88 3.31 2.41", "Ga -1.90 1.11 -1.29", "Se 3.93 -0.09 2.41", "Se 2.05 -3.34 2.41", "Ga 0.11 -2.27 -1.32", "Ga 2.03 1.06 -1.32", "Se -1.74 -3.21 2.37", "Se 1.92 3.13 2.37"], "next_states_found": [{"higher_by_eV": {"HSE06": 1.97}, "net_spin_μB": 1, "structure": "One N lies 2.16 Å inwards and 0.99 Å sideways from a site of Se, with 1 N at 1.46 Å and 2 Ga at 1.88 and 1.91 Å. From it, that site's other neighbours are 2 Ga at 2.75 and 2.86 Å. One N lies 2.01 Å inwards and 0.62 Å sideways from a site of Se, with 1 N at 1.46 Å and 3 Ga at 1.95, 2.02 and 2.17 Å. Around a taken site of Se, Ga–Ga has closed from 3.78 to 3.16 Å. Of the host's atoms, these have drawn apart: Ga–Ga from 2.46 to 3.22 Å and Ga–Ga from 2.46 to 3.31 Å. The sheet bends by 0.3 Å across the cell."}]}, {"charge": 0, "method": "HSE06", "net_spin_μB": 0, "structure": "One N lies 0.76 Å inwards and 0.48 Å sideways from a site of Se, with 1 N at 1.22 Å and 2 Ga at 2.04 Å. From it, that site's other neighbours are 1 Ga at 2.98 Å. One N lies 0.77 Å inwards and 0.83 Å sideways from a site of Se, with 1 N at 1.22 Å and 1 Ga at 1.92 Å.", "Bader_charges_e": ["N -0.60", "N -0.54"], "one_electron_levels_in_the_gap_eV": {"HSE06": ["0.52: filled, 52% on N, 27% on Ga, 21% on Se", "2.72: empty, 50% on N, 31% on Ga, 19% on Se"], "r²SCAN+rVV10 with spin–orbit coupling": ["0.66 (×2): filled", "1.98 (×2): empty"]}, "nearest_atoms": ["N 0.60 -0.12 1.62", "N -0.60 0.12 1.60", "Ga -1.87 1.50 1.20", "Ga 0.46 -2.11 1.18", "Ga 2.13 1.18 1.23", "Se -3.62 0.28 2.40", "Ga -1.74 1.34 -1.26", "Se -1.53 -3.00 2.37", "Ga 0.27 -2.06 -1.27", "Ga -3.43 -1.89 1.24", "Ga 2.12 1.26 -1.23", "Se 4.02 0.13 2.40", "Se 2.25 -3.18 2.44", "Se 2.04 3.37 2.39", "Se -1.70 3.58 2.44"], "next_states_found": [{"higher_by_eV": {"HSE06": 1.28}, "net_spin_μB": 2, "structure": "One N lies 0.10 Å from the sheet's middle plane, bridging two atoms, with 2 Ga at 1.87 Å. One N lies 0.53 Å inwards and 0.09 Å sideways from a site of Se, with 3 Ga at 1.91 and 1.94 (×2) Å. Around a taken site of Se, Ga–Ga has closed from 3.78 to 3.15 Å and Ga–Ga has closed from 3.78 to 3.25 Å. Of the host's atoms, these have drawn apart: Ga–Ga from 2.46 to 3.38 Å."}]}, {"charge": -1, "method": "HSE06", "net_spin_μB": 1, "structure": "One N lies 0.06 Å from the sheet's middle plane, bridging two atoms, with 2 Ga at 1.84 and 1.86 Å. One N lies 0.40 Å inwards and 0.07 Å sideways from a site of Se, with 3 Ga at 1.89 (×2) and 1.91 Å. Around a taken site of Se, Ga–Ga has closed from 3.78 to 3.08 Å, Ga–Ga has closed from 3.78 to 3.10 Å and Ga–Ga has closed from 3.78 to 3.20 Å. Of the host's atoms, these have drawn apart: Ga–Ga from 2.46 to 3.43 Å.", "largest_moments_μB": ["N 0.76", "N 0.09"], "Bader_charges_e": ["N -1.20", "N -1.54"], "one_electron_levels_in_the_gap_eV": {"HSE06": ["0.12: up, filled, 61% on Se, 37% on Ga", "0.31: up, filled, 46% on Se, 32% on Ga, 22% on N", "0.14: down, filled, 59% on Se, 36% on Ga", "0.39: down, filled, 42% on Se, 32% on Ga, 27% on N", "2.36: down, empty, 68% on N, 17% on Se, 15% on Ga"], "r²SCAN+rVV10 with spin–orbit coupling": ["0.11: filled", "0.23: filled", "0.33 (×2): filled", "0.79: empty"]}, "charge_correction_eV": 0.73, "nearest_atoms": ["N -0.62 0.84 -0.12", "N 0.62 -0.84 1.91", "Ga -1.18 0.38 -1.81", "Ga -0.93 0.20 1.60", "Ga 0.57 -2.60 1.22", "Ga 2.12 0.09 1.18", "Ga 0.48 3.51 -1.26", "Ga 0.48 3.50 1.20", "Se -1.28 2.50 2.60", "Se -1.35 2.65 -2.72", "Ga 2.39 0.23 -1.27", "Se 0.68 -0.88 -2.74", "Se 2.37 2.36 2.26", "Se 2.42 -3.97 2.31", "Se 4.24 -0.79 2.33", "Se -3.09 -0.79 2.37", "Se -1.25 -3.97 2.32", "Ga 0.58 -2.90 -1.26"], "next_states_found": [{"higher_by_eV": {"HSE06": 0.07}, "net_spin_μB": 1, "structure": "One N lies 0.21 Å from the sheet's middle plane, in a hollow, with 3 Ga at 1.88, 1.91 and 2.10 Å. One N lies 0.52 Å inwards from a site of Se, with 3 Ga at 1.90 (×2) and 1.91 Å. Around a taken site of Se, Ga–Ga has closed from 3.78 to 3.11 Å, Ga–Ga has closed from 3.78 to 3.14 Å and Ga–Ga has closed from 3.78 to 3.27 Å. Of the host's atoms, these have drawn apart: Ga–Ga from 2.46 to 3.43 Å and Ga–Se from 2.47 to 3.21 Å."}, {"higher_by_eV": {"HSE06": 0.22}, "net_spin_μB": 1, "structure": "One N lies 0.56 Å inwards and 0.69 Å sideways from a site of Se, with 1 N at 1.33 Å and 2 Ga at 1.89 and 2.00 Å. From it, that site's other neighbours are 1 Ga at 2.96 Å. One N lies 0.58 Å inwards and 0.70 Å sideways from a site of Se, with 1 N at 1.33 Å and 2 Ga at 1.89 and 2.00 Å."}]}, {"charge": -2, "method": "HSE06", "net_spin_μB": 0, "structure": "One Ga lies 0.47 Å inwards and 1.00 Å sideways from a site of Ga, with 1 N at 1.93 Å, 2 Ga at 2.43 and 2.89 Å and 2 Se at 2.52 and 2.59 Å. From it, that site's other neighbours are 1 Se at 3.50 Å. One N lies 0.19 Å from the sheet's middle plane, in a hollow, with 3 Ga at 1.83, 1.85 and 1.93 Å. One N lies 0.41 Å inwards and 0.06 Å sideways from a site of Se, with 3 Ga at 1.88 and 1.90 (×2) Å. Around a taken site of Se, Ga–Ga has closed from 3.78 to 3.01 Å, Ga–Ga has closed from 3.78 to 3.08 Å and Ga–Ga has closed from 3.78 to 3.20 Å. Those two sites are 5.66 Å apart. Of the host's atoms, these have drawn apart: Ga–Ga from 2.46 to 3.35 Å.", "Bader_charges_e": ["Ga +0.96", "N -1.63", "N -1.57"], "one_electron_levels_in_the_gap_eV": {"HSE06": ["0.12: filled, 64% on Se, 25% on Ga, 11% on N", "0.22: filled, 47% on Se, 30% on Ga, 23% on N", "0.32: filled, 56% on Se, 30% on Ga, 14% on N", "0.56: filled, 45% on Se, 28% on Ga, 26% on N"], "r²SCAN+rVV10 with spin–orbit coupling": ["0.17 (×2): filled", "0.32 (×2): filled", "0.41 (×2): filled", "0.67 (×2): filled"]}, "charge_correction_eV": 2.93, "nearest_atoms": ["Ga 0.12 1.71 -0.81", "N -0.75 0.08 -0.28", "N 0.63 -1.79 1.88", "Ga -1.21 -0.61 -1.92", "Ga -0.82 -0.66 1.41", "Ga 0.56 -3.54 1.19", "Ga 2.17 -0.91 1.18", "Se 2.27 1.45 -2.23", "Ga 0.48 2.63 1.41", "Se 0.58 4.78 -2.42", "Se -1.34 1.68 -2.87", "Ga -3.05 2.52 -1.32", "Se -1.30 1.49 2.70", "Ga 2.40 -0.80 -1.29", "Se 0.70 -1.90 -2.79", "Ga -2.99 2.46 1.19", "Se -3.01 -1.72 2.22", "Se 2.40 1.36 2.34", "Ga 4.20 2.54 -1.19", "Se 2.40 -4.94 2.30", "Se -1.25 -4.93 2.30", "Se 4.26 -1.78 2.36", "Ga 2.36 5.84 -1.27", "Ga -1.20 5.84 -1.28", "Ga 0.57 -3.87 -1.29"]}], "lowest_neutral_shapes_of_the_search": [{"method": "r²SCAN+rVV10, roughly, in the small cell", "above_the_lowest_eV": 0.0, "net_spin_μB": 0, "structure": "One N lies 0.79 Å inwards and 0.50 Å sideways from a site of Se, with 1 N at 1.23 Å and 2 Ga at 2.03 Å. From it, that site's other neighbours are 1 Ga at 2.97 Å. One N lies 0.82 Å inwards and 0.82 Å sideways from a site of Se, with 1 N at 1.23 Å and 1 Ga at 1.90 Å."}, {"method": "r²SCAN+rVV10, roughly, in the small cell", "above_the_lowest_eV": 0.07, "net_spin_μB": 0, "structure": "One N lies 0.84 Å inwards and 0.66 Å sideways from a site of Se, with 1 N at 1.24 Å and 2 Ga at 1.96 and 2.13 Å. From it, that site's other neighbours are 1 Ga at 2.97 Å. One N lies 0.83 Å inwards and 0.65 Å sideways from a site of Se, with 1 N at 1.24 Å and 2 Ga at 1.96 and 2.13 Å."}, {"method": "r²SCAN+rVV10, roughly, in the small cell", "above_the_lowest_eV": 0.47, "net_spin_μB": 0, "structure": "One N lies 2.09 Å inwards and 1.36 Å sideways from a site of Se, with 1 N at 1.56 Å and 2 Ga at 1.84 and 1.87 Å. From it, that site's other neighbours are 2 Ga at 2.62 and 3.04 Å. One N lies 0.99 Å inwards and 0.21 Å sideways from a site of Se, with 1 N at 1.56 Å and 3 Ga at 2.00 (×2) and 2.05 Å. Around a taken site of Se, Ga–Ga has closed from 3.75 to 3.29 Å. Of the host's atoms, these have drawn apart: Ga–Ga from 2.43 to 3.35 Å. The sheet bends by 0.1 Å across the cell."}, {"method": "r²SCAN+rVV10, roughly, in the small cell", "above_the_lowest_eV": 0.79, "net_spin_μB": 0, "structure": "One N lies 0.27 Å from the sheet's middle plane, in a hollow, with 3 Ga at 1.88 and 1.90 (×2) Å. One N lies 0.53 Å inwards and 0.07 Å sideways from a site of Se, with 3 Ga at 1.88 (×2) and 1.90 Å. Around a taken site of Se, Ga–Ga has closed from 3.75 to 2.99 Å, Ga–Ga has closed from 3.75 to 3.08 Å and Ga–Ga has closed from 3.75 to 3.27 Å. Of the host's atoms, these have drawn apart: Ga–Ga from 2.43 to 3.18 Å and Ga–Ga from 2.43 to 3.60 Å. The sheet bends by 0.2 Å across the cell."}], "the_same_neutral_atoms_as_another_defect": {"lower_by_eV": {"HSE06": 0.69, "r²SCAN+rVV10": 0.47}, "method": "HSE06", "net_spin_μB": 0, "structure": "One N lies 2.90 Å beyond the sheet's outer plane of atoms, in line with a site of Se along the normal, with 1 N at 1.09 Å. One N lies 3.99 Å beyond the sheet's outer plane of atoms, in line with a site of Se along the normal, with 1 N at 1.09 Å. A site of Se is empty, and around it Ga–Ga is 3.16 Å, against 3.78 Å in the perfect sheet. No covalent bond's length joins the N₂ to the sheet."}, "run_times": ["r²SCAN+rVV10 single point in our DFT code (48 atoms): 17 s on 4 vCPUs (AMD EPYC).", "r²SCAN+rVV10 rough relaxations of the search, up to eight in turn, in our DFT code, 19 runs (49 atoms): 95 to 1,547 s each on 4 vCPUs (AMD EPYC 9755).", "relaxations with a learned potential, and not DFT (49 atoms): 7 s on one shared H100.", "r²SCAN+rVV10 single point in our DFT code, 6 runs (144 to 145 atoms): 81 to 460 s each on 16 vCPUs (AMD EPYC, AMD EPYC 9755).", "r²SCAN+rVV10 relaxation in our DFT code, 12 runs (145 atoms): 395 to 995 s each on 16 vCPUs (AMD EPYC 9755, Intel Xeon 6975P-C).", "HSE06 single point in our DFT code (144 atoms): 18 s on one H200.", "HSE06 relaxation in our DFT code, 17 runs (145 atoms): 21 to 69 s each on one H100.", "r²SCAN+rVV10 search for a lower electronic state in our DFT code, 5 runs (145 atoms): 620 to 1,090 s each on 16 vCPUs (AMD EPYC 9755).", "HSE06 search for a lower electronic state in our DFT code, 7 runs (145 atoms): 63 to 90 s each on one H100.", "r²SCAN+rVV10 search for a lower electronic state in our DFT code, in which at least one calculation stopped for want of memory, 3 runs (145 atoms): 401 to 515 s each on 16 vCPUs (AMD EPYC 9755).", "r²SCAN+rVV10 search for a lower electronic state in our DFT code, 3 runs (145 atoms): 17 to 26 s each on one H100.", "screened hybrid single point in our DFT code (144 atoms): 58 s on one H200.", "screened hybrid single point with a search for a lower electronic state in our DFT code, 5 runs (145 atoms): 77 to 213 s each on one H100.", "rev-vdW-DF2 single point in our DFT code (144 atoms): 75 s on 16 vCPUs (AMD EPYC).", "rev-vdW-DF2 relaxation with a search for a lower electronic state in our DFT code, 5 runs (145 atoms): 326 to 953 s each on 16 vCPUs (AMD EPYC 9755).", "r²SCAN+rVV10 spin–orbit single point in our DFT code (144 atoms): 21 s on one H200.", "r²SCAN+rVV10 spin–orbit single point with a search for a lower electronic state in our DFT code, 5 runs (145 atoms): 20 to 69 s each on one H100.", "r²SCAN+rVV10 single point in our DFT code, in which at least one calculation stopped for want of memory (145 atoms): 268 s on 16 vCPUs (AMD EPYC 9755).", "r²SCAN+rVV10 single point in our DFT code (145 atoms): 14 s on one H100."]}